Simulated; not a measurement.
{"formula": "SnMoF6", "space_group": "C2/m", "property": "relaxed structure and formation energy", "method": {"name": "r²SCAN+U (U = 2.7 eV on Mo)", "program": "dft", "known_error": "On oxides and halides with a U in our tests, it missed measured formation enthalpies by 0.03 eV per atom and volumes by 1% on average. Its competing phases and elements may have used any of our builds. Put on one zero, their energies agreed within 0.13 meV per atom in nine of ten, but about one magnetic run in fifty ended in another state."}, "notes": ["The values with spin–orbit coupling rest on a further run, with no atom moved and the spins started along c. All the others leave it out.", "The hull is built from a list of measured and predicted phases of these elements, in the same method. Most of those were relaxed by a learned potential and then loosely by DFT, which in a few left the potential's cell as it was.", "The energies of the metals with a U, and of O₂, F₂ and Cl₂, each have a shift that is fitted to measured formation enthalpies.", "In our tests on fluorides of Cr and Co, the method favoured the metal's higher valence by about 0.2 eV per metal atom, which bears on the energy above the hull.", "A label such as F1 counts that element's sites, in the structure's order.", "The formation energy is relative to grey Sn, Mo's fitted energy and F₂'s fitted energy.", "Our list of phases has no other structure of this formula, so none was compared.", "The gap in r²SCAN+U may be too narrow, but a U on Mo or W can also open a gap in a crystal that is really a metal.", "r²SCAN+U can choose the wrong magnetic order, or give one to a crystal that really has none.", "With a U, an order of the d orbitals can distort a crystal far more than it really does."], "caution": "Some of these results are doubtful; see the notes after them.", "values": {"formation_energy_eV_per_atom": -2.564, "energy_above_hull_meV_per_atom": 144, "band_gap_eV": 1.6, "gap_is_direct": false, "least_direct_gap_eV": 1.62, "density_g_per_cm3": 3.65, "volume_Å3_per_atom": 18.69, "magnetic_order": "ferromagnetic", "kind_of_order_is_decided_in_this_method": false, "net_moment_μB_per_formula_unit": 2.0, "formation_energy_with_spin_orbit_eV_per_atom": -2.558, "band_gap_with_spin_orbit_eV": 1.6, "dimensions_of_bonding": 3, "is_polar": false, "nearest_neighbours_Å": {"Mo–F": 1.95, "Sn–F": 2.33}, "neighbours": {"Sn": "6 F (2 at 2.33 and 4 at 2.42 Å) [SnF₆ octahedron]", "Mo": "6 F (4 at 1.95 and 2 at 2.02 Å) [MoF₆ octahedron]", "F1": "1 Mo at 2.02 Å and 1 Sn at 2.33 Å (Mo–F–Sn 143°)", "F2": "1 Mo at 1.95 Å and 1 Sn at 2.42 Å (Mo–F–Sn 154°)"}, "lowest_mixture_of_other_formulas": [{"formula": "MoF3", "space_group": "R-3c", "share_of_atoms": 0.5, "formation_energy_eV_per_atom": -2.795, "structure_is_from": "the Materials Project"}, {"formula": "SnF3", "space_group": "C2/c", "share_of_atoms": 0.5, "formation_energy_eV_per_atom": -2.62, "structure_is_by_analogy": true}], "energy_above_that_mixture_meV_per_atom": 144}, "structure": {"cell": {"a": 10.063, "b": 6.146, "c": 5.895, "beta": 124.87}, "sites": [["Sn", "2a", 0, 0, 0], ["Mo", "2d", 0, 0.5, 0.5], ["F", "4i", 0.2717, 0, 0.1553], ["F", "8j", 0.0593, 0.2761, 0.3397]], "relaxed_in": "r²SCAN+U (U = 2.7 eV on Mo)", "before_relaxation": {"source": "a calculated one, made by putting other elements into a structure from the Materials Project or the Crystallography Open Database and relaxing it with the learned potential PET-OMat", "space_group": "Fm-3m", "cell": {"a": 8.794}, "sites": [["Sn", "4a", 0, 0, 0], ["Mo", "4b", 0.5, 0.5, 0.5], ["F", "24e", 0.2725, 0, 0]]}}, "notes_on_the_results": {"notes": ["A learned potential took the relaxation's first steps, and DFT finished it. Its relaxation looked for no distortion of lower symmetry, except any that an order of spins or orbitals brings. A separate calculation of its harmonic phonons, in the same method, gave an imaginary mode. That may mean that the crystal would distort at 0 K, but in a metal or a magnet it can also be only an error of that calculation. These values are for the structure as given.", "Another state ties with parallel spins, which are shown by convention.", "The lowest orders that were compared lie within 1 meV per magnetic atom of each other, so in this method the crystal would order only below about 10 K, if at all, unless other pairs of spins couple more strongly.", "The crystal's relaxation moved far from the starting structure.", "The crystal's relaxation began in space group Fm-3m with 8 atoms in the primitive cell, and didn't keep that symmetry.", "Through its 6 F, Sn shares corners with 6 Mo. Through its 6 F, Mo shares corners with 6 Sn.", "The magnetic order is undecided, since the lowest states are too close to rank with confidence.", "The gap depends on the order: in r²SCAN+U and on the same k-points, another state, with opposed spins and no net moment, has a gap that is 0.13 eV wider.", "Occupations of the d shells' natural orbitals, out of 1 for each spin, with U = 2.7 eV on Mo: Mo, majority 0.97 × 2, 0.31, 0.28, 0.21 and minority 0.28, 0.26, 0.17, 0.14 × 2.", "The electrons with a U may settle in several states, and this is the lowest that a search found in this cell. The orbitals with a U have less symmetry than the starting structure, and the atoms were free to follow.", "The band gap is indirect, from the zone-boundary point k = (1, 0, 0) to the zone-boundary point k = (1, 0, −0.5). Both edges of the gap belong to the majority spin. The least direct gap within one spin lies at the zone-boundary point k = (1, 0, 0). Here k is in the reciprocal axes of the conventional cell."]}, "run_times": {"relaxation_and_ground_state": ["The learned potential PET-MAD, first guess at the structure, which DFT may not use (8 atoms): 16 s on 4 vCPUs (AMD EPYC).", "r²SCAN+U single point, 2 runs (8 atoms, 4×4×4 k-mesh, spin-polarised): 8 to 11 s each on 4 vCPUs (AMD EPYC).", "r²SCAN+U search for the lowest filling of the orbitals, 3 runs (8 atoms, 16 k-points, spin-polarised, light settings): 6 to 52 s each on 4 vCPUs (AMD EPYC), summing to 91 s.", "r²SCAN+U single point, 16 runs: from 6 s (8 atoms, 45 k-points, spin-polarised, light settings) to 20 s (8 atoms, 4×4×4 k-mesh, spin-polarised) on 4 vCPUs (AMD EPYC), summing to 3.0 min.", "r²SCAN+U single point, 2 runs (16 atoms, 32 k-points, spin-polarised, light settings): 6 to 8 s each on 16 vCPUs (AMD EPYC).", "r²SCAN+U relaxation, 3 runs (8 atoms, 4×4×4 k-mesh, spin-polarised): from 12 s (2 steps) to 71 s (21 steps) on 4 vCPUs (AMD EPYC), summing to 1.7 min.", "r²SCAN+U relaxation, 2 runs (spin-polarised, 2 steps): 11 s (8 atoms, 294 k-points) and 15 s (16 atoms, 147 k-points) on 16 vCPUs (AMD EPYC).", "r²SCAN+U single point with band energies, 3 runs (8 atoms, 294 k-points, spin-polarised): from 10 s (bands at 15 k-points) to 14 s (bands at 136 k-points) on 16 vCPUs (AMD EPYC), summing to 35 s.", "r²SCAN+U single point with band energies (8 atoms, 48 k-points, bands at 13 k-points, spin-polarised): 11 s on 4 vCPUs (AMD EPYC).", "r²SCAN+U+SOC single point with band energies (8 atoms, 48 k-points, bands at 13 k-points): 25 s on 16 vCPUs (AMD EPYC).", "Together these used 55 vCPU-minutes."]}}